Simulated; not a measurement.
{"formula": "Fe5Pt", "space_group": "P4/mmm", "property": "electric field gradients and quadrupole couplings", "method": {"name": "r²SCAN", "program": "dft", "known_error": "These runs use the DFT code's usual PAW data, as the ground state did."}, "notes": ["The gradients are for atoms at rest. Vzz is the tensor's principal value of largest size. A site's number counts its element's sites in the structure's order.", "Spin–orbit coupling is left out, which can move the gradients at and beside Pt. In our tests it moved some heavy elements' by next to nothing, and Bi's in Bi₂Se₃ by over half.", "We haven't compared a gradient at Pt with measurement, so the known error doesn't cover it.", "The gradients are those of the magnetic state, whose order, uneven filling of the orbitals or slight distortion can give a site a gradient or an asymmetry that the structure's symmetry forbids. Where it makes a site's atoms differ, the largest is given.", "The remaining notes are on the crystal's structure and ground state.", "r²SCAN puts the magnetic metals Cr, Fe and Co too low in energy beside many of their compounds, so one that has been made can seem unstable, most of all where that element is among its competing phases.", "r²SCAN can give a metal moments that are too large, or that the real one lacks, and can choose the wrong order."], "caution": "Some of these results are doubtful; see the notes after them.", "values": {"sites": {"Fe1": {"Vzz_1e21_V_per_m2": -0.17, "asymmetry": 0.0}, "Fe2": {"Vzz_1e21_V_per_m2": -0.79, "asymmetry": 0.0}, "Fe3": {"Vzz_1e21_V_per_m2": 1.22, "asymmetry": 0.0}, "Pt": {"Vzz_1e21_V_per_m2": -3.05, "asymmetry": 0.0, "Vzz_axis": "along c"}}}, "structure": {"cell": {"a": 2.889, "c": 8.983}, "sites": [["Fe", "1a", 0, 0, 0], ["Fe", "2g", 0, 0, 0.3143], ["Fe", "2h", 0.5, 0.5, 0.1589], ["Pt", "1d", 0.5, 0.5, 0.5]], "relaxed_in": "r²SCAN", "starting_structure": "a calculated one from the Alexandria database"}, "ground_state": {"method": "r²SCAN", "program": "dft", "energy_above_hull_meV_per_atom": 33, "magnetic_order": "ferromagnetic"}, "notes_on_the_results": {"notes": ["At Pt, a coarser mesh of k-points changes the gradient by 8%.", "By Löwdin's projections in the DFT code, Pt's d orbitals hold 9.04 electrons, and dxy + dx²−y² − (dxz + dyz)/2 − dz² is +0.01, with z along the axis of Vzz. These counts move charge from anions to cations, so they compare only between sites with like neighbours, and to about 0.03 electron. A positive imbalance makes Vzz more positive, but uneven p orbitals, which aren't counted, often outweigh it.", "The gradient at Pt is what is left of large parts that cancel.", "At Fe1, Fe2 and Fe3, a coarser mesh of k-points may change the gradient by up to a quarter, or by 0.04 × 10²¹ V/m² where it is small.", "The remaining notes are on the crystal's structure and ground state.", "The crystal lies 33 meV per atom above another structure of this formula, one from Alexandria in space group Cmmm."]}, "run_times": {"this_property": ["r²SCAN single point with electric field gradients (6 atoms, 5,292 k-points, spin-polarised): 4.5 min on 4 vCPUs (Intel Xeon).", "r²SCAN single point with electric field gradients on a coarser k-mesh as a check (6 atoms, 2,420 k-points, spin-polarised): 2.1 min on 4 vCPUs (Intel Xeon).", "r²SCAN single point (6 atoms, 1,152 k-points, spin-polarised): 83 s on 4 vCPUs (AMD EPYC).", "Together these used 32 vCPU-minutes."]}}